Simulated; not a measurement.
{"formula": "Hf0.114Zr0.886S2", "space_group": "P-3m1", "property": "random alloy", "of": {"alloy": "Hf1-xZrxS2", "x": 0.886}, "method": {"name": "r²SCAN+rVV10 on a special quasirandom cell of 105 atoms, at 0 K and without the entropy of mixing; the gap is HSE06's without spin–orbit coupling, self-consistent on one k-point, plus what a dense mesh adds in the end members, and with degenerate band edges averaged", "program": "The DFT code, and icet 4.0 for the arrangement", "known_error": "In our tests on 150 semiconductors to which it gave 1 to 4 eV, HSE06 missed the measured gap by 0.3 eV on average, and was up to about 1 eV too narrow in ionic ones."}, "notes": ["A point with no name holds a band edge of an end member, and in the alloy may lie on a valley's slope.", "In our tests two codes' mixing energies differed by up to 1.3 meV per atom, which here would be 0.04 eV in the interaction parameter.", "The cell holds only 4 Hf atoms, so it is a rough stand-in for a random alloy, above all for the bowing.", "The distances are means over each shared site's 6 nearest atoms.", "Our list of phases has no other structure of this formula, so none was compared.", "Coordinates of k are in the reciprocal axes of the conventional cell."], "structure": {"cell": {"a": 3.669, "c": 5.863}, "sites": [[{"Hf": 0.114, "Zr": 0.886}, "1a", 0, 0, 0], ["S", "2d", "1/3", "2/3", 0.246]], "relaxed_in": "r²SCAN+rVV10", "starting_structure": "one between the relaxed HfS2 and ZrS2, both begun in the structure of HfS2, which is a calculated one from the Materials Project"}, "values": {"band_gap_eV": 1.68, "band_gap_with_spin_orbit_eV": 1.68, "gap_type": "indirect", "valence_top_at": "near k = (0.07, 0.02, 0)", "conduction_bottom_at": "L", "least_direct_gap_at_the_points_calculated_eV": 2.41, "gaps_to_the_conduction_edge_at_other_points_eV": {"M": 1.84, "near k = (0, 0.29, 0.26)": 2.03}, "bowing_at_this_x_eV": 0.09, "end_members_gaps_in_this_structure_eV": {"HfS2": 1.85, "ZrS2": 1.67}, "mixing_energy_meV_per_atom": 0.2, "interaction_parameter_eV_per_shared_site": 0.007, "formation_energy_eV_per_atom": -1.797, "density_g_per_cm3": 4.02, "volume_Å3_per_atom": 22.79, "volume_above_vegards_law_percent": 0.0, "mean_nearest_neighbour_distances_Å": {"Hf–S": 2.54, "Zr–S": 2.57}}, "ground_state": {"method": "r²SCAN+rVV10", "program": "dft", "energy_above_hull_meV_per_atom": 0}, "notes_on_the_results": {"notes": ["The structure is the supercell's average, in HfS2's symmetry, and the atoms lie up to 0.03 Å from its sites. A learned potential took the relaxation's first steps, and DFT finished it.", "The formation energy is relative to ω-Zr (lower in r²SCAN+rVV10 than its usual form), hcp Hf and orthorhombic S₈."]}, "run_times": {"this_property": ["r²SCAN+rVV10 single point, 5 runs (3 atoms): from 2 s (144 k-points) to 11 s (196 k-points, spin-polarised) on 4 vCPUs (AMD EPYC), summing to 26 s.", "r²SCAN+rVV10 relaxation, 4 runs (3 atoms): from 9 s (700 k-points, 5 steps) to 28 s (196 k-points, 9 steps) on 4 vCPUs (AMD EPYC), summing to 70 s.", "r²SCAN+rVV10 relaxation (105 atoms, 2×2×2 k-mesh, 7 steps): 15 min on 16 vCPUs (AMD EPYC).", "r²SCAN+rVV10 single point with band energies, 7 runs (3 atoms): from 2 s (196 k-points, bands at 12 k-points) to 4 s (196 k-points, bands at 119 k-points) on 4 vCPUs (AMD EPYC), summing to 20 s.", "r²SCAN+rVV10 single point with band energies (105 atoms, 1 k-point, bands at 19 k-points): 11 min on 16 vCPUs (AMD EPYC).", "r²SCAN+rVV10+SOC single point with band energies, 3 runs (3 atoms): from 8 s (144 k-points, bands at 11 k-points) to 10 s (35 k-points, bands at 7 k-points) on 4 vCPUs (AMD EPYC), summing to 26 s.", "The learned potential PET-MAD, first guess at the structure, which DFT may not use (3 atoms): 12 s on 4 vCPUs (AMD EPYC).", "The learned potential PET-MAD, relaxations of the shaken end members, with the choice of their supercell (105 atoms): 51 s on 4 vCPUs (AMD EPYC).", "HSE06 single point with band energies, 4 runs (3 atoms, bands at 7 k-points): from 16 s to 32 s (both of those: 35 k-points) on 16 vCPUs (AMD EPYC), summing to 1.8 min.", "icet and the learned potential PET-MAD, search for a special quasirandom structure, and its relaxation to start DFT from (105 atoms): 29 s on 4 vCPUs (AMD EPYC).", "HSE06 single point with unfolded bands (105 atoms, 1 k-point, bands at 6 k-points): 39 min on 32 vCPUs (Intel Xeon).", "Together these used 29 vCPU-hours.", "Of these, the runs added for a random alloy's supercell used 29 vCPU-hours.", "Its runs, timed or not, include those on its pure end members."]}}